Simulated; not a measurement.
{"reaction": "MoF4 → MoF3 + F", "what": "Loss of F from molybdenum tetrafluoride as a radical, in the gas", "about": "Each species is calculated as one uncharged molecule in vacuum, in its lowest form found, whatever its form in a real solid, liquid or vapour. Molecules are chosen to fill series, and some have never been made.", "series": ["Loss of F from MF4 as a radical, in the gas", "Loss of X from MoX4 as a radical, in the gas", "Loss of F from MoFₙO₄₋ₙ as a radical, in the gas", "Loss of F from MoFₙ as a radical, in the gas"], "method": {"program": "The DFT code, in Gaussian basis sets, with all electrons and scalar relativity (X2C).", "structures": "Shapes, conformers and spins were searched with the learned potential OrbMol-v2. The lowest few of each spin were then relaxed in PBE0-D3(BJ), which also gave the harmonic vibrations. That used x2c-TZVPPall on C and H, and the energies' basis on other atoms.", "energies": "Single points on those structures, each with a search for lower electronic states, in x2c-TZVPPall (quadruple zeta from K on) with added diffuse functions, and with no counterpoise correction. Open shells are unrestricted, and so is a singlet where that lowers it. Each species has the spin that is lowest in ωB97M-V, which is the main method. ωB97M(2) is a double hybrid. Its second-order term can fail badly for a partly filled d shell, above all in the first row.", "CCSD(T)": "On restricted Hartree–Fock orbitals, in x2c-TZVPPall, plus MP2's change on going to x2c-QZVPPall with added diffuse functions. Hf to Hg instead have cc-pwCVTZ-PP and cc-pwCVQZ-PP, with core potentials. The valence is correlated, with any shells just under it, and the rest is frozen. It isn't extrapolated to a complete basis.", "thermal_terms": "An ideal gas at 1 bar, of rigid rotors with PBE0-D3(BJ)'s unscaled harmonic vibrations. The entropy of modes under about 100 cm⁻¹ is damped by Grimme's formula. Only one conformer counts, so entropies and free energies of floppy molecules are rough. All the methods share these terms, and the spin–orbit shift.", "charges_and_bond_orders": "Intrinsic charges and spin populations come from the DFT code's own form of intrinsic atomic orbitals, and bond orders are Wiberg–Mayer indices in similar orbitals.", "spin_orbit_coupling": "Its shift is that of self-consistent two-component PBE0, in a triple-zeta basis with spin–orbit core potentials on heavy atoms. A light degenerate radical has its first-order lowering instead, and a free F, Cl or Br atom has its hydride's shift plus that lowering (an atom's from the DFT code's built-in PBE atom)."}, "check_against_measurements": "On 30 measured transition metals' bond enthalpies (nearly all to F, Cl or methyl, and none of them to Zr or Hf), ωB97M-V is off by a mean of 18 kJ/mol (4.8%), and passes the marks that were set beforehand. Its changes between like molecules are 23% off, and 47 of the 49 clear ones have the right sign. The other methods' mean errors are PBE0-D3(BJ) 3.7%, r²SCAN-D4 6.2%, ωB97M(2) 5.3%, CCSD(T) 3.8% on 25. CCSD(T)'s leaves out 1 case with a free Cu atom or opposed spins, withheld by a rule made after this check showed that such values can be far off.", "check_of_the_search": "Of 139 random reactions that were searched again, with 2.5 times the effort and other random starts, 0 of 263 species and 2 of 32 saddles came out over 4 kJ/mol lower. The largest fall in a barrier was 41 kJ/mol (13%). The reaction enthalpies moved by a mean of 0.1 kJ/mol (0.04%). That leaves out 1 whose repeat hadn't ended.", "products_less_reactants": {"enthalpy_at_298_K_kJ_per_mol": {"ωB97M-V": 435.5, "PBE0-D3(BJ)": 430.4, "r²SCAN-D4": 455.9, "ωB97M(2)": 437.8, "CCSD(T)": 426.5}, "agreement": "The 5 values agree on its sign. They span 29 kJ/mol, or 7% of ωB97M-V's.", "its_parts_kJ_per_mol": {"ωB97M-V electronic energy": 440.0, "spin–orbit shift": -1.6, "PBE0-D3(BJ) zero-point energy": -4.7, "heating to 298 K": 1.8}, "PBE0-D3(BJ)_entropy_at_298_K_J_per_mol_K": 128, "ωB97M-V_Gibbs_energy_at_1_bar_kJ_per_mol": {"298 K": 397, "500 K": 370, "700 K": 342}, "D3(BJ)_dispersion's_part_of_PBE0's_value_kJ_per_mol": 2.1}, "the_broken_bond_in_PBE0-D3(BJ)": {"ligand": "F", "distances_Å": {"Mo–F": 1.848}, "bond_order": 0.82, "relaxed_force_constant_N_per_m": 440, "ligand's_intrinsic_charge_e": -0.48, "ligand's_Bader_charge_e": -0.62, "electronic_energy_to_part_the_unrelaxed_fragments_kJ_per_mol": 484, "their_relaxation_afterwards_kJ_per_mol": {"the rest": -49, "the ligand": 0}}, "ceilings_on_the_rate": {"method": "A rough ceiling, as no path was searched: the equilibrium constant, times the rate at which the two products would rejoin if every collision of hard spheres 5 Å across did so, and at most kT/h. A barrier to rejoining, a change of spin or the need to line up makes the real rate lower, perhaps by powers of ten. It's the forward rate alone, in the high-pressure limit, so a small molecule at a reactor's pressure can be far slower, and a surface far faster. The rates aren't checked against measurements, and an error of 10 kJ/mol changes one 8-fold at 300 °C. The methods share their entropies, whose error can be tenfold too, and isn't in the spread.", "200 °C": {"log10_of_the_rate_per_s": {"ωB97M-V": -31.2, "PBE0-D3(BJ)": -30.7, "r²SCAN-D4": -33.5, "ωB97M(2)": -31.5, "CCSD(T)": -30.2}, "spread_across_methods_in_powers_of_ten": 3.2, "in_ωB97M-V": {"set_by": "the products' parting", "ΔH_kJ_per_mol": 436, "log10_of_the_prefactor_of_exp(−ΔH/RT)_per_s": 16.9}}, "300 °C": {"log10_of_the_rate_per_s": {"ωB97M-V": -22.8, "PBE0-D3(BJ)": -22.4, "r²SCAN-D4": -24.7, "ωB97M(2)": -23.0, "CCSD(T)": -22.0}, "spread_across_methods_in_powers_of_ten": 2.7, "in_ωB97M-V": {"set_by": "the products' parting", "ΔH_kJ_per_mol": 436, "log10_of_the_prefactor_of_exp(−ΔH/RT)_per_s": 16.9}}, "400 °C": {"log10_of_the_rate_per_s": {"ωB97M-V": -16.9, "PBE0-D3(BJ)": -16.5, "r²SCAN-D4": -18.5, "ωB97M(2)": -17.1, "CCSD(T)": -16.2}, "spread_across_methods_in_powers_of_ten": 2.3, "in_ωB97M-V": {"set_by": "the products' parting", "ΔH_kJ_per_mol": 435, "log10_of_the_prefactor_of_exp(−ΔH/RT)_per_s": 16.9}}}, "species": [{"species": "MoF4", "name": "molybdenum tetrafluoride", "formula": "F4Mo", "spin": "triplet", "⟨S²⟩_in_ωB97M-V": 2.005, "spins_tried": ["singlet", "triplet"], "electronic_energies_of_other_low_spins_over_this_one_kJ_per_mol": {"broken-symmetry singlet (a mixture of spins, with ⟨S²⟩ = 0.99 in ωB97M-V)": {"ωB97M-V": 34.7, "PBE0-D3(BJ)": 40.0, "r²SCAN-D4": 45.6, "ωB97M(2)": 36.7}}, "starts_relaxed": {"by the learned potential": 34, "by DFT, until clearly higher": 10}, "in_PBE0-D3(BJ)": {"bonds_to_the_centre": [{"ligand": "F", "count": 4, "distances_Å": {"Mo–F": 1.848}, "bond_order": 0.82, "relaxed_force_constant_N_per_m": 440, "ligand's_intrinsic_charge_e": -0.48}], "angles_degrees": {"F–Mo–F": [109, 110]}, "centre's_charge_e": {"intrinsic": 1.93, "Bader": 2.48}, "centre's_intrinsic_spin_population": 1.72, "dipole_moment_D": 0.02, "highest_filled_level_eV": -7.46, "orbital_gap_eV": 4.89, "zero_point_energy_kJ_per_mol": 19.9, "entropy_at_298_K_J_per_mol_K": 343, "strongest_harmonic_infrared_bands_[cm⁻¹,km/mol]": [[101, 99], [685, 581]], "atoms_Å": "Mo 0.000 0.000 0.000; F 0.340 -1.694 -0.655; F -1.807 0.170 0.346; F 0.509 1.256 -1.256; F 0.954 0.265 1.561"}}, {"species": "MoF3", "name": "molybdenum trifluoride", "formula": "F3Mo", "spin": "quartet", "⟨S²⟩_in_ωB97M-V": 3.756, "spins_tried": ["doublet", "quartet"], "electronic_energies_of_other_low_spins_over_this_one_kJ_per_mol": {"broken-symmetry doublet (a mixture of spins, with ⟨S²⟩ = 1.61 in ωB97M-V)": {"ωB97M-V": 59.5, "PBE0-D3(BJ)": 64.4, "r²SCAN-D4": 52.3, "ωB97M(2)": 64.7}}, "starts_relaxed": {"by the learned potential": 34, "by DFT, until clearly higher": 10}, "in_PBE0-D3(BJ)": {"bonds_to_the_centre": [{"ligand": "F", "count": 3, "distances_Å": {"Mo–F": 1.852}, "bond_order": 0.8, "relaxed_force_constant_N_per_m": 433, "ligand's_intrinsic_charge_e": -0.5}], "angles_degrees": {"F–Mo–F": [120]}, "centre's_charge_e": {"intrinsic": 1.51, "Bader": 1.95}, "centre's_intrinsic_spin_population": 2.87, "dipole_moment_D": 0.0, "highest_filled_level_eV": -7.34, "orbital_gap_eV": 4.68, "zero_point_energy_kJ_per_mol": 15.2, "entropy_at_298_K_J_per_mol_K": 312, "strongest_harmonic_infrared_bands_[cm⁻¹,km/mol]": [[149, 17], [167, 15], [697, 414]], "atoms_Å": "Mo 0.000 0.000 0.000; F -0.450 0.811 -1.603; F -1.284 -0.226 1.315; F 1.733 -0.587 0.285"}}, {"species": "F", "name": "fluorine atom", "formula": "F", "smiles": "[F]", "spin": "doublet", "⟨S²⟩_in_ωB97M-V": 0.752}], "run_times": ["search over shapes, conformers and spins, with the learned potential OrbMol-v2, 2 runs (4 to 5 atoms): 15 to 19 s each on 4 vCPUs (AMD EPYC).", "PBE0-D3(BJ) relaxations and vibrations, in the DFT code, 3 runs (1 to 5 atoms): 4 to 1,029 s each on 4 vCPUs (AMD EPYC).", "single points in four functionals, with PBE0's charges and bond orders, in the DFT code, 5 runs (1 to 5 atoms): 3 to 88 s each on 4 vCPUs (AMD EPYC).", "PBE0 single points without and with spin–orbit coupling, in the DFT code, 3 runs (2 to 5 atoms): 3 to 48 s each on 4 vCPUs (AMD EPYC).", "CCSD(T) in a triple-zeta basis, and MP2 in a quadruple-zeta one, in the DFT code, 2 runs (4 to 5 atoms): 66 to 154 s each on 8 vCPUs (AMD EPYC).", "CCSD(T) in a triple-zeta basis, and MP2 in a quadruple-zeta one, in the DFT code (1 atoms): 4 s on 4 vCPUs (AMD EPYC).", "PBE0-D3(BJ) single points of the two unrelaxed fragments, in the DFT code (4 atoms): 6 s on 4 vCPUs (AMD EPYC)."]}